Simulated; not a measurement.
{"material": "Zn(0001) on Li₂O(111) (antifluorite structure)", "family": "metal films on oxides and halides", "design": {"metal": "Zn(0001)", "substrate": "Li2O(111)"}, "interface": "Zn(0001) on Li₂O(111) (antifluorite structure)", "metal_structure": "hcp", "model": "A clean film on a clean face, at 0 K. It is strained to a common cell with at least six of its atoms to a layer, and never to a smaller one or a multiple of that, even where the two lattices match, so it usually meets the face at many different sites. The work of adhesion is the work to part them, or twice the metal's surface energy if that is less. The contact angle follows from it by the Young–Dupré equation.", "method": "r²SCAN+rVV10 with PAW at 450 eV, in the DFT code. The learned potential PET-MAD searched for the face's reconstruction and the film's placing, and DFT relaxed the lowest that it found, with the ceramic's lower half held and the film's outer layers rigid. There is no dipole correction. Each material's crystal and surface energy, and an insulator's band edges, were calculated once beforehand, and aren't among this design's timed runs.", "check_against_measurements": {"summary": "The work of adhesion was compared with published wetting, mostly read at second hand (Harding 1970, Ogino 1973, Li 1992, Gladkikh 2015, and others). Nearly all is of liquid drops, whose works were divided by 0.78, the median ratio of the liquids' measured tensions to the calculated surface energies. On 46 pairs, changes were 0.73 J/m² off, against 0.84 for predicting none, but changes of substrate alone were no better than predicting none, and Fe, Co and Ni on silica came out about 1 J/m² too low. So the least change is supported only for a change of metal. A single contact angle, fitted to all pairs, does better, at 0.60. Pairs that reacted in the laboratory were left out, though some are allowed here, such as Ti on MgO. The angle was not scored, and the height and the barrier are unchecked. Three pairs that were found later, on Y₂O₃ and BaTiO₃, were missed by 0.4 to 0.6 J/m², and leave those figures nearly as they are. Only 16 of the listed crystals were compared, so the rest are unchecked, as are films of Sb, Bi and compounds.", "properties": {"work of adhesion": {"bar": "missed, with an error in a change of 0.73 J/m² where at most 0.45 was allowed, and 73% of signs right where 80% were needed", "least_change_taken_as_resolved": "0.8 J/m²"}}, "failed": {"a work of adhesion's change between two substrates": "an error in a change of 0.68 J/m², against a bar of 0.45 and 0.60 for predicting no change"}}, "caution": "Some of these results are doubtful; see the notes after them.", "work_of_adhesion_J_per_m2": 0.54, "work_to_part_J_per_m2": 0.54, "work_to_part_before_sides_relax_J_per_m2": 0.99, "work_to_part_by_PET_MAD_J_per_m2": 0.39, "given_back_as_sides_relax_J_per_m2": {"film": 0.24, "ceramic": 0.21}, "contact_angle_degrees": 94, "metal_surface_energy_J_per_m2": 0.58, "ceramic_surface_energy_mean_of_both_faces_J_per_m2": 0.76, "first_layer_above_highest_ceramic_atom_angstrom": 2.48, "first_layer_to_nearest_ceramic_atom": {"Zn–Li": {"least_angstrom": 2.55, "mean_angstrom": 2.84, "film_atoms": 12, "film_atoms_near_the_least": 8, "near_means_within_angstrom": 0.35}, "Zn–O": {"least_angstrom": 2.08, "mean_angstrom": 3.43, "film_atoms": 12, "film_atoms_near_the_least": 2, "near_means_within_angstrom": 0.35}}, "in_the_top_angstrom_of_a_cell_of_the_bare_face": "1 Li and 1 O", "area_angstrom2": 72.1, "film_principal_strains": [0.0673, -0.0513], "angle_as_laid_between_film_shortest_in_plane_bond_and_face_shortest_repeat_degrees": 27.0, "k_mesh": [5, 2, 1], "electron_barrier_with_HSE06_edges_eV": 4.23, "ceramic_HSE06_gap_on_its_mesh_eV": 6.67, "barrier_range_over_the_middle_atoms_eV": 0.59, "barrier_definition": "The bulk's HSE06 conduction edge, lined up on the electrostatic potential at the slab's middle atoms, less the slab's r²SCAN+rVV10 Fermi level. The range is the span of those atoms' line-ups. That span is between single sites of a thin, relaxed slab, and isn't the mean's error. In 173 test designs the innermost atoms alone moved the mean by at most about 0.25 eV.", "bulk_HSE06_and_r2SCAN_edges_seconds_on_16_CPUs": 6, "structure_relaxed_by_PET_MAD": {"cell_angstrom": [[4.839, 2.794, 0.0], [-6.451, 11.174, 0.0], [0.0, 0.0, 30.019]], "elements": ["Li", "Li", "Li", "Li", "Li", "Li", "Li", "Li", "O", "O", "O", "O", "O", "O", "O", "O", "Li", "Li", "Li", "Li", "Li", "Li", "Li", "Li", "Li", "Li", "Li", "Li", "Li", "Li", "Li", "Li", "O", "O", "O", "O", "O", "O", "O", "O", "Li", "Li", "Li", "Li", "Li", "Li", "Li", "Li", "Li", "Li", "Li", "Li", "Li", "Li", "Li", "Li", "O", "O", "O", "O", "O", "O", "O", "O", "Li", "Li", "Li", "Li", "Li", "Li", "Li", "Li", "Li", "Li", "Li", "Li", "Li", "Li", "Li", "Li", "O", "O", "O", "O", "O", "O", "O", "O", "Li", "Li", "Li", "Li", "Li", "Li", "Li", "Li", "Zn", "Zn", "Zn", "Zn", "Zn", "Zn", "Zn", "Zn", "Zn", "Zn", "Zn", "Zn", "Zn", "Zn", "Zn", "Zn", "Zn", "Zn", "Zn", "Zn", "Zn", "Zn", "Zn", "Zn", "Zn", "Zn", "Zn", "Zn", "Zn", "Zn", "Zn", "Zn", "Zn", "Zn", "Zn", "Zn", "Zn", "Zn", "Zn", "Zn", "Zn", "Zn", "Zn", "Zn", "Zn", "Zn", "Zn", "Zn"], "positions_angstrom": [[-1.618, 10.239, 5.5], [-4.844, 10.239, 5.5], [-0.005, 7.446, 5.5], [-3.231, 7.446, 5.5], [1.608, 4.652, 5.5], [-1.618, 4.652, 5.5], [-3.231, 13.033, 5.5], [-0.005, 1.859, 5.5], [-3.229, 9.308, 6.133], [-1.616, 12.102, 6.133], [-1.616, 6.515, 6.133], [-0.004, 9.308, 6.133], [-0.004, 3.721, 6.133], [1.609, 6.515, 6.133], [-4.842, 12.102, 6.133], [3.222, 3.721, 6.133], [-0.005, 11.172, 6.797], [-3.23, 11.172, 6.797], [1.608, 8.378, 6.797], [-1.618, 8.378, 6.797], [3.221, 5.585, 6.797], [-0.005, 5.585, 6.797], [4.834, 2.791, 6.797], [1.608, 2.791, 6.797], [-3.226, 9.31, 8.118], [-1.613, 12.104, 8.118], [-1.613, 6.516, 8.118], [-0.0, 9.31, 8.118], [-0.0, 3.723, 8.118], [1.613, 6.516, 8.118], [-4.839, 12.104, 8.118], [3.226, 3.723, 8.118], [-4.837, 8.381, 8.782], [-3.224, 11.175, 8.782], [-3.224, 5.588, 8.782], [-1.611, 8.381, 8.782], [-1.611, 2.794, 8.782], [0.002, 5.588, 8.782], [-6.45, 11.175, 8.782], [1.615, 2.794, 8.782], [-1.613, 10.243, 9.442], [-4.839, 10.243, 9.442], [0.0, 7.45, 9.442], [-3.226, 7.45, 9.442], [1.613, 4.656, 9.442], [-1.613, 4.656, 9.442], [3.226, 1.862, 9.442], [0.0, 1.862, 9.442], [-4.857, 8.364, 10.755], [-3.228, 11.192, 10.755], [-3.223, 5.585, 10.761], [-1.59, 8.369, 10.751], [-1.61, 2.825, 10.749], [-0.0, 5.59, 10.76], [0.02, -0.013, 10.755], [1.587, 2.785, 10.753], [-1.637, 10.232, 11.441], [-4.817, 10.229, 11.435], [0.01, 7.451, 11.412], [-3.228, 7.474, 11.448], [1.634, 4.64, 11.445], [-1.605, 4.662, 11.411], [-3.227, 13.063, 11.434], [-0.021, 1.846, 11.438], [-3.226, 9.3, 11.97], [-1.616, 12.098, 12.092], [-1.614, 6.531, 12.086], [0.008, 9.314, 12.098], [0.008, 3.729, 12.101], [1.624, 6.508, 12.088], [1.606, 0.936, 12.093], [3.215, 3.734, 11.942], [-1.633, 10.214, 13.447], [-4.817, 10.226, 13.427], [0.026, 7.44, 13.386], [-3.218, 7.435, 13.494], [1.61, 4.667, 13.501], [-1.605, 4.682, 13.387], [3.222, 1.906, 13.428], [-0.04, 1.855, 13.448], [-3.253, 9.342, 14.408], [-1.608, 12.104, 14.002], [-1.598, 6.522, 14.04], [-0.004, 9.306, 14.035], [-0.005, 3.719, 14.037], [1.627, 6.524, 14.042], [1.61, 0.939, 14.001], [3.235, 3.685, 14.422], [-4.976, 8.291, 14.795], [-3.222, 11.365, 14.753], [-3.211, 5.565, 14.772], [-1.455, 8.278, 14.849], [-1.62, 2.985, 14.853], [-0.007, 5.609, 14.777], [0.162, -0.088, 14.775], [1.461, 2.715, 14.795], [3.264, 3.563, 16.466], [5.582, 4.751, 17.436], [3.32, 5.903, 17.651], [1.04, 7.144, 17.429], [5.824, 7.308, 17.461], [3.45, 8.508, 17.408], [1.171, 9.78, 17.405], [-1.179, 10.828, 17.435], [3.536, 11.093, 17.64], [1.486, 12.262, 16.449], [-0.884, 13.361, 17.472], [1.456, 14.881, 17.449], [4.622, 3.603, 19.779], [7.15, 5.056, 19.727], [4.853, 6.162, 19.822], [2.545, 7.343, 19.83], [2.364, 4.784, 19.9], [4.925, 8.753, 19.812], [2.626, 9.897, 19.829], [0.406, 11.139, 19.725], [0.266, 8.545, 19.817], [2.761, 12.466, 19.838], [0.508, 13.676, 19.834], [-1.899, 12.22, 19.747], [3.132, 3.5, 22.149], [5.552, 4.897, 22.149], [3.267, 6.061, 22.149], [0.982, 7.225, 22.149], [5.686, 7.458, 22.149], [3.401, 8.622, 22.149], [1.116, 9.786, 22.149], [-1.169, 10.95, 22.149], [3.535, 11.182, 22.149], [1.25, 12.346, 22.149], [-1.034, 13.51, 22.149], [1.385, 14.907, 22.149], [4.7, 3.578, 24.519], [7.12, 4.974, 24.519], [4.835, 6.138, 24.519], [2.55, 7.302, 24.519], [2.415, 4.742, 24.519], [4.969, 8.699, 24.519], [2.684, 9.863, 24.519], [0.399, 11.027, 24.519], [0.265, 8.466, 24.519], [2.818, 12.424, 24.519], [0.534, 13.588, 24.519], [-1.886, 12.191, 24.519]]}, "structure_relaxed_by_DFT": {"cell_angstrom": [[4.839, 2.794, 0.0], [-6.451, 11.174, 0.0], [0.0, 0.0, 30.019]], "elements": ["Li", "Li", "Li", "Li", "Li", "Li", "Li", "Li", "O", "O", "O", "O", "O", "O", "O", "O", "Li", "Li", "Li", "Li", "Li", "Li", "Li", "Li", "Li", "Li", "Li", "Li", "Li", "Li", "Li", "Li", "O", "O", "O", "O", "O", "O", "O", "O", "Li", "Li", "Li", "Li", "Li", "Li", "Li", "Li", "Li", "Li", "Li", "Li", "Li", "Li", "Li", "Li", "O", "O", "O", "O", "O", "O", "O", "O", "Li", "Li", "Li", "Li", "Li", "Li", "Li", "Li", "Li", "Li", "Li", "Li", "Li", "Li", "Li", "Li", "O", "O", "O", "O", "O", "O", "O", "O", "Li", "Li", "Li", "Li", "Li", "Li", "Li", "Li", "Zn", "Zn", "Zn", "Zn", "Zn", "Zn", "Zn", "Zn", "Zn", "Zn", "Zn", "Zn", "Zn", "Zn", "Zn", "Zn", "Zn", "Zn", "Zn", "Zn", "Zn", "Zn", "Zn", "Zn", "Zn", "Zn", "Zn", "Zn", "Zn", "Zn", "Zn", "Zn", "Zn", "Zn", "Zn", "Zn", "Zn", "Zn", "Zn", "Zn", "Zn", "Zn", "Zn", "Zn", "Zn", "Zn", "Zn", "Zn"], "positions_angstrom": [[-1.618, 10.239, 5.5], [-4.844, 10.239, 5.5], [-0.005, 7.446, 5.5], [-3.231, 7.446, 5.5], [1.608, 4.652, 5.5], [-1.618, 4.652, 5.5], [-3.231, 13.033, 5.5], [-0.005, 1.859, 5.5], [-3.229, 9.308, 6.133], [-1.616, 12.102, 6.133], [-1.616, 6.515, 6.133], [-0.004, 9.308, 6.133], [-0.004, 3.721, 6.133], [1.609, 6.515, 6.133], [-4.842, 12.102, 6.133], [3.222, 3.721, 6.133], [-0.005, 11.172, 6.797], [-3.23, 11.172, 6.797], [1.608, 8.378, 6.797], [-1.618, 8.378, 6.797], [3.221, 5.585, 6.797], [-0.005, 5.585, 6.797], [4.834, 2.791, 6.797], [1.608, 2.791, 6.797], [-3.226, 9.31, 8.118], [-1.613, 12.104, 8.118], [-1.613, 6.516, 8.118], [-0.0, 9.31, 8.118], [-0.0, 3.723, 8.118], [1.613, 6.516, 8.118], [-4.839, 12.104, 8.118], [3.226, 3.723, 8.118], [-4.837, 8.381, 8.782], [-3.224, 11.175, 8.782], [-3.224, 5.588, 8.782], [-1.611, 8.381, 8.782], [-1.611, 2.794, 8.782], [0.002, 5.588, 8.782], [-6.45, 11.175, 8.782], [1.615, 2.794, 8.782], [-1.613, 10.243, 9.442], [-4.839, 10.243, 9.442], [0.0, 7.45, 9.442], [-3.226, 7.45, 9.442], [1.613, 4.656, 9.442], [-1.613, 4.656, 9.442], [3.226, 1.862, 9.442], [0.0, 1.862, 9.442], [-4.86, 8.366, 10.758], [-3.23, 11.194, 10.759], [-3.226, 5.586, 10.764], [-1.592, 8.371, 10.752], [-1.612, 2.822, 10.751], [-0.003, 5.591, 10.763], [0.015, -0.011, 10.759], [1.587, 2.786, 10.757], [-1.641, 10.233, 11.433], [-4.821, 10.23, 11.428], [0.004, 7.452, 11.404], [-3.233, 7.474, 11.439], [1.629, 4.642, 11.438], [-1.611, 4.663, 11.404], [-3.23, 13.064, 11.428], [-0.025, 1.848, 11.431], [-3.229, 9.3, 11.976], [-1.617, 12.102, 12.093], [-1.62, 6.535, 12.085], [0.002, 9.316, 12.097], [0.003, 3.731, 12.097], [1.619, 6.509, 12.086], [1.604, 0.935, 12.092], [3.21, 3.736, 11.969], [-1.643, 10.218, 13.443], [-4.814, 10.224, 13.429], [0.018, 7.443, 13.383], [-3.23, 7.437, 13.488], [1.598, 4.667, 13.49], [-1.614, 4.686, 13.38], [3.216, 1.909, 13.424], [-0.043, 1.858, 13.44], [-3.263, 9.345, 14.4], [-1.614, 12.107, 13.996], [-1.611, 6.526, 14.031], [-0.016, 9.307, 14.025], [-0.017, 3.724, 14.024], [1.616, 6.528, 14.031], [1.606, 0.942, 13.994], [3.225, 3.697, 14.4], [-4.978, 8.29, 14.786], [-3.226, 11.363, 14.745], [-3.22, 5.568, 14.772], [-1.486, 8.295, 14.826], [-1.628, 2.966, 14.82], [-0.018, 5.613, 14.773], [0.147, -0.076, 14.756], [1.46, 2.724, 14.784], [3.261, 3.574, 16.473], [5.578, 4.817, 17.435], [3.298, 5.953, 17.598], [1.016, 7.189, 17.454], [5.813, 7.366, 17.457], [3.446, 8.552, 17.446], [1.148, 9.822, 17.444], [-1.169, 10.893, 17.422], [3.541, 11.146, 17.592], [1.447, 12.289, 16.471], [-0.938, 13.441, 17.442], [1.427, 14.91, 17.428], [4.677, 3.584, 19.799], [7.141, 4.998, 19.796], [4.863, 6.138, 19.781], [2.558, 7.322, 19.836], [2.41, 4.749, 19.854], [4.97, 8.716, 19.835], [2.671, 9.889, 19.799], [0.391, 11.059, 19.851], [0.272, 8.494, 19.804], [2.794, 12.452, 19.829], [0.529, 13.612, 19.773], [-1.883, 12.203, 19.707], [3.138, 3.496, 22.14], [5.558, 4.892, 22.14], [3.273, 6.056, 22.14], [0.988, 7.22, 22.14], [5.692, 7.453, 22.14], [3.407, 8.617, 22.14], [1.122, 9.781, 22.14], [-1.163, 10.945, 22.14], [3.542, 11.178, 22.14], [1.257, 12.342, 22.14], [-1.028, 13.506, 22.14], [1.391, 14.903, 22.14], [4.706, 3.573, 24.51], [7.126, 4.97, 24.51], [4.841, 6.134, 24.51], [2.556, 7.298, 24.51], [2.421, 4.737, 24.51], [4.975, 8.695, 24.51], [2.69, 9.859, 24.51], [0.405, 11.023, 24.51], [0.271, 8.462, 24.51], [2.825, 12.42, 24.51], [0.54, 13.584, 24.51], [-1.88, 12.187, 24.51]]}, "notes_on_the_results": {"warnings": ["The first layer has been pulled out of shape. For 2 of its 12 Zn, the nearest atom of the film's other layers is 3.61 to 3.62 Å away, against 2.77 Å as it was laid. Parting the film just behind that layer wasn't calculated."]}, "run_times": ["search of a film's placings with PET-MAD (144 atoms): 226 s on 16 vCPUs (AMD EPYC).", "r²SCAN+rVV10 relaxation of a slab, 5 runs (48 to 144 atoms): 31 to 362 s each on 16 vCPUs (AMD EPYC, Intel Xeon).", "r²SCAN+rVV10 levels of a slab (144 atoms): 113 s on 16 vCPUs (AMD EPYC)."]}